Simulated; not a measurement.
{"formula": "K3Mo2Br9", "space_group": "P6_3/m", "property": "band gap", "method": {"name": "HSE06, without phonons or spin–orbit coupling", "program": "dft", "known_error": "In our one test on a magnet of a 4d or 5d metal HSE06's gap was about 2 eV wider than the measured one, and in 44 magnetic insulators of 3d metals it missed by 0.7 eV on average."}, "notes": ["Whether the gap is direct is judged in the zone of the magnetic cell, which is twice as large as the crystal's primitive cell and folds its bands.", "Excitations within a partly filled d shell can absorb light far below this gap.", "An atomic sphere holds only a third to three quarters of a 4d or 5d ion's spin.", "The remaining notes are on the crystal's structure and ground state.", "r²SCAN+U+rVV10 can choose the wrong magnetic order, or give one to a crystal that really has none."], "caution": "The crystal's structure or ground state is in some doubt; see the notes after the results.", "structure": {"cell": {"a": 7.373, "c": 18.609}, "sites": [["K", "2a", 0, 0, 0.25], ["K", "4f", "1/3", "2/3", 0.0567], ["Mo", "4f", "1/3", "2/3", 0.6623], ["Br", "6h", -0.0044, 0.4497, 0.25], ["Br", "12i", 0.1146, 0.3366, 0.5868]], "relaxed_in": "r²SCAN+U+rVV10 (U = 2.7 eV on Mo)", "starting_structure": "a measured one from the Crystallography Open Database"}, "values": {"band_gap_eV": 3.29, "gap_type": "direct", "least_direct_gap_eV": 3.29, "sizes_of_the_largest_moments_within_atomic_spheres_μB": {"Mo": 2.14}}, "ground_state": {"method": "r²SCAN+U+rVV10", "program": "dft", "energy_above_hull_meV_per_atom": 0, "band_gap_eV": 3.09, "magnetic_order": "antiferromagnetic"}, "notes_on_the_results": {"notes": ["The remaining notes are on the crystal's structure and ground state.", "The gap in r²SCAN+U+rVV10 may be too narrow, but a U on Mo or W can also open a gap in a crystal that is really a metal.", "A U works against bonds between atoms of Mo or W, and favours moments in their place: in our tests with r²SCAN, it removed the pairs of MoO₂'s measured structure, and took the real La₂Mo₂O₇ from 9 to 67 meV per atom above the hull. Here such atoms have moments and lie near enough to bond, so those moments, the structure and any gap may be false, and the crystal may seem more stable than it is."]}, "run_times": {"this_property": ["HSE06 single point with band energies (56 atoms, 4 k-points, bands at 1 k-point, spin-polarised): 2.1 min on 32 vCPUs (AMD EPYC).", "PBEsol+U single point (56 atoms, 2 k-points, spin-polarised): 31 s on 4 vCPUs (AMD EPYC).", "HSE06 single point (56 atoms, 4 k-points, spin-polarised): 21 min on 32 vCPUs (AMD EPYC).", "Together these used 12 vCPU-hours."]}}